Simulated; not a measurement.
{"material": "amorphous CaO on GaAs", "family": "amorphous insulators on silicon, germanium and other cubic channels", "design": {"channel": "GaAs", "host": "Ca", "guest": null, "share": 0.1, "nitrogen": 0}, "what": "band alignment of amorphous CaO and GaAs(001), as the mean of 10 stacks", "method": "A stack is periodic, with two abrupt interfaces on GaAs(001), and has no native oxide, interlayer, hydrogen or fixed charge. Both of the channel's faces end in Ga. The insulator has just enough extra anions to take the electrons of the faces' cut bonds. The insulator was melted and quenched between the faces by the learned potential PET-MAD, with every mass set to 25 u, under restraints that keep the channel whole, its back bonds free of anions, the anions apart and the film unpolarised. Then r²SCAN relaxed it for up to about eight steps at one k-point, with the channel's inner planes held, and lined up the two sides by the potentials at their atoms. The insulator's edges are medians over 6 cells of the glass alone, which PET-MAD quenched and r²SCAN relaxed. They are from PBE0 with 1/ε∞ of exact exchange, in one snapshot of PET-MAD's zero-point and 300 K vibrations. The channel's edges are HSE06's at r²SCAN's lattice, with the valence edge raised as spin–orbit coupling raises r²SCAN's. The code is our DFT code, but for the channel's lattice and spin–orbit shift and the glass's ε∞, which are VASP's. The optical permittivity is from r²SCAN in VASP.", "check_against_measurements": {"summary": "This method failed its check, against internal photoemission from one group on 12 channels and photoemission from seven groups on silicon. Between channels, a change in the insulator's conduction edge over the channel's valence edge was 0.68 eV off (root mean square), where 0.5 was allowed and predicting no change gives 0.70. A change of insulator was 0.69 eV off for electrons, against 0.64, and 0.87 for holes, against 0.92. Without silica, both were about twice as far off as predicting no change. Against internal photoemission, the conduction edges of insulators other than silica lay 0.5 eV too low on silicon, on average, and 0.5 eV too high on germanium. Barriers for holes were 0.7 eV too high on average, and Al₂O₃'s and HfO₂'s on silicon 0.9 to 2.3 eV too high. Nine of the alloy channels weren't compared, SiGe among them. The channel's gap, which the barrier for electrons subtracts, is unchecked, as are the density, the permittivity and the bonds.", "properties": {}}, "caveats": ["The potential feels no long-range field, and it sets where the ions near the interface end up, and so the interface's dipole. Melting eight pairs again in r²SCAN moved their mean barriers by up to 0.7 eV, and the standard errors leave that out.", "A stack has a gap if r²SCAN gives it over 0.3 eV at its one k-point. The others are averaged in, and the mean is unsound if they are the majority.", "By our own rule, a cell is partly crystallised if its cations' strongest Bragg peak is over half a perfect crystal's. Glassy ones have 0.15 to 0.4 of it, and some lie between.", "The hybrid's gaps of these glasses can miss those of real films by about 2 eV either way. Silica's is 9.9 eV against a measured 8.9 (Afanas'ev and Stesmans, 2000)."], "percent_of_stacks_with_a_gap": 100.0, "channel_gap_ev": 1.231, "values": {"electron_barrier_ev": 1.295, "hole_barrier_ev": 2.241, "insulator_gap_ev": 4.768}, "standard_errors_of_sampling": {"electron_barrier_ev": 0.165, "hole_barrier_ev": 0.078, "insulator_gap_ev": 0.131}, "standard_deviation_between_stacks_ev": 0.224, "with_the_glass_edges_from": {"r2scan": {"electron_barrier_ev": 0.761, "hole_barrier_ev": 0.966}, "hse06": {"electron_barrier_ev": 0.991, "hole_barrier_ev": 1.648}, "dielectric_dependent_pbe0_at_rest": {"electron_barrier_ev": 1.461, "hole_barrier_ev": 2.395}}, "partly_crystallised_but_counted_with_the_rest": {"stacks": "0 of 10", "cells_of_the_glass": "2 of 6"}, "definitions": "The barrier for holes is the channel's valence edge less the insulator's, and that for electrons is the insulator's conduction edge less the channel's. By our own rule, the glass's valence edge passes over one filled level for every 20 anions, which in oxides usually puts it 0.2 to 0.7 eV under the highest, and with nitrogen can put it further. Its conduction edge passes over up to as many empty levels that are spread over fewer than ten atoms.", "run_times": ["r²SCAN and HSE06 on the channel's crystal in our DFT code (8 atoms): 46 s on 16 vCPUs (Intel Xeon).", "melt, quench and vibrations of the glass with PET-MAD, 6 runs (112 atoms): 1,870 to 2,284 s each on 4 vCPUs (AMD EPYC).", "r²SCAN relaxation of the glass in our DFT code, 6 runs (112 atoms): 133 to 741 s each on 16 vCPUs (AMD EPYC).", "levels of the glass in our DFT code, once with HSE06 and twice with dielectric-dependent PBE0, 6 runs (112 atoms): 326 to 710 s each on 16 vCPUs (AMD EPYC, Intel Xeon).", "melt and quench of the insulator on the channel with PET-MAD, 10 runs (242 atoms): 567 to 1,224 s each on 16 vCPUs (AMD EPYC, Intel Xeon).", "r²SCAN relaxation of the stack in our DFT code, 10 runs (242 atoms): 323 to 1,012 s each on 16 vCPUs (AMD EPYC, Intel Xeon)."]}